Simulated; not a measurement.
{"formula": "Zr4Fe2In5", "space_group": "P2/m", "property": "magnetocrystalline anisotropy and orbital moments", "method": {"name": "r²SCAN with spin–orbit coupling, in the projected form, by second variation, summed by tetrahedra", "program": "dft", "known_error": "On 20 ferromagnetic metals in our tests, given their measured structures and orders, it had the measured easy direction for 16 and the anisotropy constant within a factor of two for 10, but another order can reverse its sign. r²SCAN has no unique form for spins that can tilt. On 60 random magnets with small cells, in the DFT code but with smearing, older PAW data and coarser k-meshes, the spin–orbit part in its multicollinear form, which we trust less, differed from the projected form's by a median of 21%, and had the other sign for 6. In the projected form, second variation came within 10% of self-consistent runs for 56 of the 58 of those that had both."}, "notes": ["The anisotropy is for 0 K, and includes the dipolar energy. We haven't tested the orbital moments against measurements.", "An element's sites are numbered as they come in the structure.", "The remaining notes are on the crystal's structure and ground state.", "r²SCAN puts the magnetic metals Cr, Fe and Co too low in energy beside many of their compounds, so one that has been made can seem unstable, most of all where that element is among its competing phases.", "r²SCAN can give a metal moments that are too large, or that the real one lacks, and can choose the wrong order."], "caution": "Some of these results are doubtful; see the notes after them.", "structure": {"cell": {"a": 7.52, "b": 3.331, "c": 9.073, "beta": 95.14}, "sites": [["Zr", "2m", 0.2946, 0, 0.5626], ["Zr", "2m", 0.317, 0, 0.158], ["Fe", "2n", 0.4265, 0.5, 0.3691], ["In", "1b", 0, 0.5, 0], ["In", "2n", 0.0431, 0.5, 0.3325], ["In", "2n", 0.3439, 0.5, 0.8593]], "relaxed_in": "r²SCAN", "starting_structure": "a calculated one, made by putting other elements into a structure from the Materials Project or the Crystallography Open Database and relaxing it with the learned potential PET-OMat"}, "values": {"anisotropy_constant_MJ_per_m3": 0.029, "anisotropy_energy_meV_per_magnetic_atom": 0.021, "easy_axis": "b", "hard_axis": "[0.54 0 1]", "direction_is_clear_of_the_k_point_error": true, "spin_magnetisation_T": 0.09, "orbital_moments_μB": {"spins along b": {"Zr1": -0.009, "Zr2": -0.013, "Fe": 0.041}, "spins along [1 0 −0.31]": {"Zr1": -0.011, "Zr2": -0.01, "Fe": 0.045}}}, "ground_state": {"method": "r²SCAN", "program": "dft", "energy_above_hull_meV_per_atom": 42, "magnetic_order": "ferromagnetic"}, "notes_on_the_results": {"notes": ["Spin–orbit coupling is added to the collinear state by second variation. In r²SCAN the spin moments within atomic spheres are Zr1 −0.24, Zr2 −0.19, Fe 1.72 μB.", "The easiest direction is b. Spins along [1 0 −0.31] cost 0.0208 meV per magnetic atom more, and along [0.54 0 1], the hardest, 0.2640. The barrier between the first two is K = 0.0295 MJ/m³, to within about 0.0121 from the k-points and how they are summed.", "In meV per magnetic atom, the energy along [1 0 −0.31] less that along b is made of +0.0060 from spin–orbit coupling in second variation with smearing, +0.0041 from removing the smearing and +0.0107 from the dipolar fields between the atoms (without a sample's shape). Half the change in each element's spin–orbit energy is Zr +0.0394, Fe −0.0787, In +0.0451. That splits what two elements cause together equally between them, and would add up to the first part if second order were exact. The shares leave out what removing the smearing adds, so they are at best a rough guide to which element causes the anisotropy.", "Orbital moments are means over a site's atoms, projected on orthogonalised (Löwdin) atomic orbitals, in second variation, and positive where parallel to the atom's spin.", "The anisotropy field 2|K|/M would be 0.80 T and the hardness 2.08, but no field, magnetic hardness or energy product is given as a value where μ₀M is under 0.2 T.", "The elements' parts nearly cancel, so second variation may be far off a self-consistent result.", "The dipolar part is summed over the spin density of the run without spin–orbit coupling. It leaves out each atom's field on itself, taking an atom to be all the points that lie nearest to it. With touching spheres as the atoms, it would be +0.0099 meV per magnetic atom, in place of +0.0107.", "In its projected form, r²SCAN sees the spin density only along the direction that is being tested, so a tilt of the spins away from that direction has no exchange field.", "The finest k-mesh has 1,440 points. The directions' energies are summed on it by tetrahedra, which have no smearing but converge more slowly with the k-mesh. The density, the spin and orbital moments and the elements' shares have a Gaussian smearing of 0.1 eV. The PAW data and the cutoff, of 561 eV, are the defaults of the DFT code."]}, "run_times": {"this_property": ["r²SCAN single point (11 atoms, 180 k-points, spin-polarised): 31 s on 8 vCPUs (Intel Xeon).", "NumPy and SciPy, dipolar sum over the spin density: 6 s on 8 vCPUs (Intel Xeon).", "r²SCAN single point with force-theorem magnetic anisotropy, continued from the converged state (11 atoms, 180 k-points, 1,440-point k-mesh for the non-self-consistent bands, spin-polarised): 4.1 min on 8 vCPUs (Intel Xeon).", "Together these used 37 vCPU-minutes."]}}